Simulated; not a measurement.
{"formula": "BaPt2", "space_group": "Fd-3m", "property": "vacancy", "of": {"defect": "Pt vacancy", "charge": 0}, "method": {"name": "r²SCAN supercell, relaxed in a fixed cell", "program": "dft", "known_error": "In 25 pure metals the vacancy's energy was 0.3 eV from the measured one on average and up to 1.1 eV off; no alloy or metallic compound was checked, and of magnetic compounds only two oxides, whose O vacancies were 0.3 and 0.9 eV too high."}, "notes": ["It is in a supercell of 48 atoms that repeats every 11.3 Å.", "In the compound the chemical potential of Pt is at most its element's, and wherever it is lower, the vacancy costs less by as much.", "The values leave out spin–orbit coupling."], "caution": "Some of these results are doubtful; see the notes after them.", "structure": {"origin_choice": 2, "cell": {"a": 7.99}, "sites": [["Ba", "8a", 0.125, 0.125, 0.125], ["Pt", "16d", 0.5, 0.5, 0.5]], "relaxed_in": "r²SCAN", "starting_structure": "a calculated one from the Materials Project"}, "values": {"formation_energy_with_its_atom_put_in_its_element_eV": 1.62, "the_same_with_no_atom_moved_eV": 1.75, "element_as": "fcc Pt (space group Fm-3m)", "change_of_net_moment_muB": 0.0}, "ground_state": {"method": "r²SCAN", "program": "dft", "energy_above_hull_meV_per_atom": 0, "magnetic_order": "none"}, "notes_on_the_results": {"notes": ["The energy with no atom moved is rough, since it adds the gain by relaxing as found on the relaxation's coarser k-points.", "Relaxing moves the nearest atoms: 6 Pt by 0.04 Å outwards; 6 Ba by 0.06 Å inwards.", "The final run's finer k-points lowered the vacancy's energy by 0.10 eV, which is included. A learned potential (PET-OMat) gave DFT its first guess, and found no other low minimum by pushing the atoms around this vacancy."]}, "run_times": {"this_property": ["The learned potential PET-OMat, relaxations of a supercell with a vacancy (47 atoms, 1 defect position): 17 s on 16 vCPUs (Intel Xeon).", "r²SCAN relaxation in a fixed cell, 2 runs (16 k-points): 15 s (48 atoms, 3 steps) and 17 s (47 atoms, 4 steps) on 16 vCPUs (AMD EPYC).", "r²SCAN single point, 3 runs (47 atoms): from 26 s (16 k-points, spin-polarised) to 45 s (5×5×5 k-mesh) on 16 vCPUs (AMD EPYC), summing to 97 s.", "r²SCAN single point, 3 runs: from 5 s (6 atoms, 128 k-points) to 35 s (47 atoms, 16 k-points) on 4 vCPUs (AMD EPYC), summing to 48 s.", "Together these used 42 vCPU-minutes.", "Its runs, timed or not, include those on the perfect crystal, but not any shared ones behind its element's energy."]}}